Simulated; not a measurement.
{"formula": "LiTl2MoF6", "space_group": "Fm-3m", "property": "magnetic ordering temperature, exchange couplings and magnons", "method": {"name": "r²SCAN+U (U = 2.7 eV on Mo) fit to collinear orders' energies, with a classical Monte Carlo", "program": "The DFT code and UppASD 6.0.2", "known_error": "On oxides and fluorides with a U it was mostly too low, and came within a quarter of the measured ordering temperature for 7 of 9 in our first test but only 1 of 11 in a second, where it gave 0.1 to 2 times the measured one, and it was far too high for a ferromagnetic iodide."}, "notes": ["These values belong to the calculated collinear order, which may well not be the real one, and another order would have others.", "The couplings are from the energies of collinear orders, with the relaxed crystal held. 10 runs were made, in cells of up to 40 atoms. The k-meshes have 16 to 36 points.", "The model leaves out anisotropy, which can hold a collinear order against a small gain.", "The Curie–Weiss temperature is much rougher than an ordering temperature, and can have the wrong sign where couplings compete.", "A coupling's neighbours are the number of such pairs that an atom of its first site has, on average.", "With the same couplings, quantum spins S would have mean-field and Curie–Weiss temperatures (S + 1)/S times as large as these classical ones.", "With a U the couplings and magnons may still be too strong. Classical spins order too low, which can hide that in the temperature.", "The values leave out spin–orbit coupling.", "The remaining notes are on the crystal's structure and ground state.", "The gap in r²SCAN+U may be too narrow, but a U on Mo or W can also open a gap in a crystal that is really a metal.", "r²SCAN+U can choose the wrong magnetic order, or give one to a crystal that really has none."], "caution": "Some of these results are doubtful; see the notes after them.", "values": {"curie_temperature_K": null, "mean_field_temperature_K": null, "curie_weiss_temperature_K": -0.69, "model_keeps_the_order": false, "magnon_bandwidth_meV": null, "mean_spins_with_what_they_induce_μB": {"Mo": 3.0}, "chief_couplings": [{"pair": "Mo–Mo", "distance_Å": 5.91, "neighbours": 12, "J_meV": -0.01}, {"pair": "Mo–Mo", "distance_Å": 8.36, "neighbours": 6, "J_meV": 0.0}]}, "structure": {"cell": {"a": 8.361}, "sites": [["Li", "4a", 0, 0, 0], ["Tl", "8c", 0.25, 0.25, 0.25], ["Mo", "4b", 0.5, 0.5, 0.5], ["F", "24e", 0.2518, 0, 0]], "relaxed_in": "r²SCAN+U (U = 2.7 eV on Mo)", "starting_structure": "a calculated one from the Alexandria database"}, "ground_state": {"method": "r²SCAN+U", "program": "dft", "energy_above_hull_meV_per_atom": 0, "magnetic_order": "ferromagnetic", "kind_of_order_is_decided_in_this_method": false}, "notes_on_the_results": {"notes": ["They are fitted to E = −Σ J e·e over pairs of unit vectors, so a positive J favours parallel spins. There are 2 couplings, out to 8.4 Å, which take in those of longer bonds. The fit misses the energies by 0.00 meV per spin, where those energies span 0.12 meV per spin. One of the orders lies 0.12 meV per spin below the calculated order.", "All of one atom's couplings add up to: Mo −0.18 meV.", "Cooled in UppASD, the model ends in another collinear order, 0.12 meV per spin below this order. In that state the Mo–Mo pairs at 5.91 Å that are parallel in this order have a mean cosine of −0.33, and the Mo–Mo pairs at 8.36 Å that are parallel in this order have a mean cosine of +0.33.", "In a classical Monte Carlo (UppASD) the cooled state orders at 0.08 K, against 0.21 K in mean field. Since that state isn't the collinear order that was calculated, neither of its temperatures is given as a value.", "The remaining notes are on the crystal's structure and ground state.", "The magnetic order is undecided, since the lowest states are too close to rank with confidence.", "The gap depends on the order: in r²SCAN+U and on the same k-points, another state, with opposed spins and no net moment, has a gap that is 0.06 eV wider."]}, "run_times": {"this_property": ["r²SCAN+U single point, 6 runs (spin-polarised): from 15 s (20 atoms, 36 k-points) to 38 s (40 atoms, 16 k-points) on 4 vCPUs (Intel Xeon), summing to 2.5 min.", "r²SCAN+U single point, 4 runs (40 atoms, 16 k-points, spin-polarised): 11 to 18 s each on 16 vCPUs (Intel Xeon), summing to 59 s.", "UppASD, classical Heisenberg Monte Carlo temperature scan with the model's ground state (1 spin and 9 couplings per cell, supercells of some thousands of spins): 22 s on 16 vCPUs (AMD EPYC).", "Together these used 31 vCPU-minutes."]}}